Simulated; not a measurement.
{"formula": "Mg3NiO4", "space_group": "Pm-3m", "property": "core-level binding energy in X-ray photoemission", "of": {"line": "O 1s"}, "method": {"name": "HSE06 without the valence electrons' spin–orbit coupling, with a core electron taken out of one atom in a supercell of 64 atoms, and the valence electrons relaxed (ΔSCF)", "program": "dft", "known_error": "In our tests without moments, this calculation in HSE06 missed 25 measured lines of B to Ti by 0.45 eV on average, mostly on the low side."}, "notes": ["The spins were started in the crystal's antiferromagnetic order, but without its U.", "Counted from the valence band's top, an energy tells as much of that top as of the atom's charge, and a spectrum that is counted from the Fermi level would lie higher.", "The sites of O are numbered as the structure lists them, and a value without a site is the mean over its atoms.", "The energies are the calculation's own, with no measured line to set their scale. In the supercell, the DFT code's search for a lower state of the electrons was off. Satellites, vibrations and surfaces are left out.", "The remaining notes are on the crystal's structure and ground state.", "In our tests on oxides of divalent Mn or Ni, the gap in r²SCAN with a U was mostly too narrow, by up to 1.8 eV.", "r²SCAN+U can choose the wrong magnetic order, or give one to a crystal that really has none."], "values": {"binding_energy_from_the_valence_band_top_eV": 527.05, "binding_energy_from_the_valence_band_top_by_site_eV": {"O1": 527.06, "O2": 527.04}, "counted_from": "the valence band's top"}, "structure": {"cell": {"a": 4.201}, "sites": [["Mg", "3c", 0, 0.5, 0.5], ["Ni", "1a", 0, 0, 0], ["O", "1b", 0.5, 0.5, 0.5], ["O", "3d", 0.5, 0, 0]], "relaxed_in": "r²SCAN+U (U = 2.4 eV on Ni)", "starting_structure": "a calculated one from the Materials Project"}, "ground_state": {"method": "r²SCAN+U", "program": "dft", "energy_above_hull_meV_per_atom": 0, "magnetic_order": "antiferromagnetic"}, "notes_on_the_results": {"notes": ["The same calculation in plain r²SCAN gives a mean of 528.93 eV. Part of that difference is the core's own, and alike in all of the element's crystals.", "The hole leaves the supercell charged. The DFT code adds 0.62 eV for its periodic images, with the electrons' permittivity of 3.9 that it gives in PBEsol+U."]}, "run_times": {"this_property": ["HSE06 single point (16 atoms, 32 k-points, spin-polarised): 11 s on 16 vCPUs (AMD EPYC).", "PBEsol+U DFPT permittivity and Born charges with their ground state (16 atoms, 4×4×4 k-mesh, 6×6×6 k-mesh for the field's response in a reduced basis, spin-polarised): 59 s on 4 vCPUs (AMD EPYC).", "pydefect, image-charge correction: 1 s on 4 vCPUs (Intel Xeon).", "HSE06 ΔSCF core-level binding energy from a ground state and a core-hole run, 2 runs (64 atoms, 2×2×2 k-mesh, spin-polarised): 8.9 to 13 min each on 16 vCPUs (AMD EPYC).", "r²SCAN+U single point (16 atoms, 32 k-points, spin-polarised): 4 s on 4 vCPUs (AMD EPYC).", "r²SCAN single point (16 atoms, 32 k-points, spin-polarised): 3 s on 4 vCPUs (AMD EPYC).", "r²SCAN ΔSCF core-level binding energy from a ground state and a core-hole run, 2 runs (64 atoms, 2×2×2 k-mesh, spin-polarised): 24 to 32 s each on 16 vCPUs (AMD EPYC).", "Together these used 6.3 vCPU-hours."]}}